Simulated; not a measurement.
{"formula": "Ti2Ni2In", "space_group": "P4/mbm", "property": "relaxed structure and formation energy", "method": {"name": "r²SCAN", "program": "dft", "known_error": "On alloys and other crystals with few anions or none in our tests, it missed measured formation enthalpies by 0.05 eV per atom and volumes by 1.5% on average. Its competing phases and elements may have used any of our builds. Put on one zero, their energies agreed within 0.13 meV per atom in nine of ten, but about one magnetic run in fifty ended in another state."}, "notes": ["A learned potential took the relaxation's first steps, and DFT finished it. No distortion of lower symmetry was looked for, except any that an order of spins or orbitals brings, so the crystal may be unstable against one.", "The hull is built from a list of measured and predicted phases of these elements, in the same method. Most of those were relaxed by a learned potential and then loosely by DFT, which in a few left the potential's cell as it was.", "In our tests the cohesive energies of 22 transition metals missed by 0.4 eV per atom on average, and a compound carries its elements' errors in proportion.", "The states at the Fermi level are averaged over about 0.1 eV.", "The formation energy is relative to ω-Ti (lower in r²SCAN than its usual form), ferromagnetic fcc Ni and tetragonal In."], "values": {"formation_energy_eV_per_atom": -0.439, "energy_above_hull_meV_per_atom": 0, "cohesive_energy_eV_per_atom": 4.65, "band_gap_eV": 0.0, "states_at_fermi_level_per_eV_per_atom": 0.53, "unenhanced_sommerfeld_coefficient_mJ_per_K2_per_mol_of_atoms": 1.24, "density_g_per_cm3": 7.39, "volume_Å3_per_atom": 14.73, "magnetic_order": "none", "dimensions_of_bonding": 3, "is_polar": false, "nearest_neighbours_Å": {"Ni–Ni": 2.47, "Ti–Ni": 2.54, "Ni–In": 2.74}, "neighbours": {"Ti": "6 Ni (4 at 2.54 and 2 at 2.57 Å), 4 In at 3.01 Å and 3 Ti (2 at 3.07 and 1 at 3.22 Å)", "Ni": "1 Ni at 2.47 Å, 6 Ti (4 at 2.54 and 2 at 2.57 Å) and 2 In at 2.74 Å", "In": "4 Ni at 2.74 Å, 8 Ti at 3.01 Å and 2 In at 3.07 Å"}, "lowest_mixture_of_other_formulas": [{"formula": "Ti4Ni2In5", "space_group": "P2/m", "share_of_atoms": 0.44, "formation_energy_eV_per_atom": -0.32, "structure_is_from": "OQMD"}, {"formula": "TiNi", "space_group": "Cmcm", "share_of_atoms": 0.4, "formation_energy_eV_per_atom": -0.4, "structure_is_from": "the Materials Project"}, {"formula": "TiNi3", "space_group": "P6_3/mmc", "share_of_atoms": 0.16, "formation_energy_eV_per_atom": -0.465, "structure_is_from": "the Materials Project"}], "energy_above_that_mixture_meV_per_atom": -63}, "structure": {"cell": {"a": 6.933, "c": 3.065}, "sites": [["Ti", "4g", 0.164, 0.664, 0], ["Ni", "4h", 0.3738, 0.8738, 0.5], ["In", "2b", 0, 0, 0.5]], "relaxed_in": "r²SCAN", "before_relaxation": {"source": "a calculated one from the Alexandria database", "space_group": "P4/mbm", "cell": {"a": 7.005, "c": 3.077}, "sites": [["Ti", "4g", 0.1644, 0.6644, 0], ["Ni", "4h", 0.3738, 0.8738, 0.5], ["In", "2b", 0, 0, 0.5]]}}, "notes_on_the_results": {"notes": ["Another structure of this formula, one from the Materials Project in space group P4_2/mnm, lies 5 meV per atom below the crystal, which counts as a tie, and has nearly the same volume.", "The relaxed crystal is itself among the listed phases, one built by analogy with a form of Hf₂Ni₂In.", "No lower state came from starting with parallel or opposed spins."]}, "run_times": {"relaxation_and_ground_state": ["The learned potential PET-OMat, first guess at the structure, which DFT may not use (10 atoms): 7 s on 4 vCPUs (Intel Xeon).", "r²SCAN single point, 10 runs: from 11 s (10 atoms, 216 k-points, light settings) to 30 s (20 atoms, 108 k-points, spin-polarised, light settings) on 4 vCPUs (AMD EPYC), summing to 3.3 min.", "r²SCAN single point (20 atoms, 108 k-points, spin-polarised, light settings): 17 s on 16 vCPUs (AMD EPYC).", "r²SCAN relaxation (10 atoms, 252 k-points, 5 steps): 18 s on 4 vCPUs (AMD EPYC).", "r²SCAN single point with band energies (10 atoms, 288 k-points, bands at 168 k-points): 13 s on 16 vCPUs (AMD EPYC).", "Together these used 23 vCPU-minutes."]}}